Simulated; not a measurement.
{"material": "amorphous SiO₂/largely crystalline HfO₂ with an oxide layer of 75% Ba and 25% V", "family": "dipole layers between amorphous silica and largely crystalline hafnia", "design": {"dopant": "V", "codopant": "Ba", "share": 75}, "added_cations_1e14_per_cm2": {"Ba": 5.44, "V": 1.81}, "method": "Learned potentials made this structure. NEP89 quenched the two films, and PET-MAD relaxed them, and then, with every mass set to 25 u, melted the middle of the stack at 5000 K, held it at 3200 K for 4.5 ps, cooled it to 1400 K in 9 ps and then to 100 K, and relaxed it. r²SCAN at 500 eV (PAW, Γ point, dipole correction) then relaxed it for up to 12 steps, towards 0.12 eV/Å. Atoms tagged 0 stayed where the potentials put them, and those tagged 2 moved as one body. The undoped stacks' and crystalline oxides' values were calculated beforehand in the DFT code, with the same PAW files. A threshold shift is the vacuum step of a blank, which is the same stack with a layer of HfO₂, less this stack's.", "check_against_measurements": "This method missed its check: for six elements, differences between mean shifts were 0.32 V off, where 0.25 was allowed and predicting no change gives 0.44. That supports a large change's direction, and not its size. The other quantities are unchecked. No measured shift was compared for Ba. No measured shift was compared for V.", "limits": "There is no silicon channel, gate metal or fixed charge, and the layer was put at the interface by hand. The potentials have no explicit long-range electrostatics. PET-MAD's energies favour large dipoles more than r²SCAN's do, so it probably exaggerates differences between layers. The slab's free faces can set its gap. The melt's height is fixed by an assumed volume for each oxide, which the added thickness mostly repeats.", "note": "This is one small glass. Its step scatters from glass to glass by 0.6 to 1.2 V, depending on the layer, so only the mean of many is a prediction. A state's shares are as the DFT code divides it among the atoms, and another division would give other shares.", "zero_of_the_shifts": "The blank only adds HfO₂ to HfO₂, which should shift nothing, yet its vacuum step lies 0.26 ± 0.05 V from that of the stack with no layer, for an unknown cause. So the zero of these shifts is unsure by about that much, and those from the blank were mostly more negative than the measured ones.", "threshold_shift_of_all_cells_V": {"mean": -1.229, "standard_error": 0.091, "cells": 128, "mean_from_the_stack_with_no_layer": -0.965}, "r2SCAN": {"vacuum_step_hafnia_less_silica_eV": 0.095, "slab_gap_eV": 2.031, "highest_filled_state_shares": {"O": 0.94, "Si": 0.0, "Hf": 0.04, "V": 0.0, "Ba": 0.01}, "lowest_empty_state_shares": {"O": 0.24, "Si": 0.0, "Hf": 0.03, "V": 0.72, "Ba": 0.0}, "threshold_shift_V": -0.891, "largest_force_left_eV_per_angstrom": 0.047, "dopants": {"Ba": {"effective_coordination_number": 5.25, "oxygen_bond_angstrom": 2.658, "share_of_its_oxygens_on_Si": 0.32, "share_of_its_oxygens_on_Hf": 0.6}, "V": {"effective_coordination_number": 4.02, "oxygen_bond_angstrom": 1.754, "share_of_its_oxygens_on_Si": 0.22, "share_of_its_oxygens_on_Hf": 0.44}}, "Si_O_Si_bridges": 45, "oxygens_on_one_Si": 6, "O_O_bonds": 0}, "structure_from_the_learned_potentials": {"cell_angstrom": [10.5, 10.5, 30.0], "elements": "O Si O O Si O O O Si O O O Si Si O O Si O O Si Si Si O O O O O O O Si Si O O Si O Si Si O Si O O O O O O O Si O O Si O Si O Si O Si O O O Si O O O Si O O Si Si O O O O O O Hf O O Hf O Hf O Hf O O Hf O O O O O O Hf O O Hf Hf O O Hf O Hf O O O O O O Hf Hf Hf O Hf O Hf Hf O Hf O O O O Hf O O O Hf Hf O O Hf O O O Hf O O Hf O O O Hf O O O V O Ba Ba O Ba O O O V O Ba O Ba O O O Ba O", "tags": "1110100111100111100000000110110111001101000010001111101001101001000010112221222212112121221121211111221121111122211211221122122112221211122212211111111111111111111", "positions_angstrom": [[6.353, 0.549, 13.754], [9.811, 9.63, 12.211], [5.977, 6.19, 9.227], [5.727, 4.44, 7.504], [6.151, 8.682, 10.973], [9.86, 3.636, 6.104], [4.069, 10.345, 7.842], [7.486, 7.851, 10.514], [0.78, 1.843, 11.923], [6.632, 3.91, 9.905], [6.119, 8.579, 12.63], [3.89, 1.062, 5.5], [5.192, 7.603, 6.288], [7.152, 1.162, 10.037], [0.828, 4.786, 10.175], [3.185, 5.891, 9.479], [1.553, 6.09, 9.49], [2.062, 2.992, 5.853], [9.553, 6.292, 6.262], [6.739, 4.906, 8.661], [4.602, 10.347, 6.297], [10.162, 10.208, 6.73], [0.714, 2.523, 8.04], [4.682, 3.587, 5.416], [3.867, 2.398, 7.758], [8.52, 9.506, 13.155], [2.289, 1.848, 12.436], [0.279, 1.008, 5.932], [8.659, 1.696, 9.4], [8.53, 8.645, 9.569], [3.622, 2.554, 6.139], [1.257, 7.318, 10.511], [4.781, 2.18, 12.451], [6.988, 9.569, 13.686], [6.201, 0.14, 6.465], [4.479, 6.776, 9.132], [1.086, 7.142, 12.143], [0.728, 1.602, 10.356], [4.22, 1.172, 8.784], [3.549, 1.075, 10.243], [7.399, 4.626, 5.528], [4.439, 8.884, 5.59], [8.222, 4.952, 7.975], [5.248, 6.187, 5.493], [5.87, 1.439, 9.074], [1.017, 6.368, 7.969], [5.783, 4.693, 5.911], [9.318, 7.638, 8.597], [10.452, 5.974, 12.358], [10.328, 4.633, 11.476], [3.665, 10.161, 12.586], [3.718, 1.102, 11.919], [10.43, 0.615, 12.581], [8.778, 4.847, 6.428], [6.62, 10.247, 10.771], [7.301, 9.563, 6.967], [8.658, 9.953, 6.189], [0.252, 3.315, 12.342], [2.423, 6.7, 12.879], [10.303, 7.266, 7.353], [7.364, 2.044, 11.44], [10.142, 0.188, 8.284], [4.367, 7.405, 7.658], [7.387, 3.688, 11.299], [7.586, 9.566, 8.57], [0.325, 8.695, 6.699], [10.347, 1.604, 9.051], [0.586, 2.57, 6.424], [8.815, 4.397, 11.035], [6.732, 8.081, 6.565], [9.474, 9.477, 10.627], [4.8, 8.034, 10.282], [8.645, 9.438, 22.57], [5.145, 6.716, 22.769], [1.646, 8.19, 24.155], [6.96, 8.015, 20.531], [3.387, 1.794, 24.579], [10.392, 0.353, 23.049], [5.138, 4.186, 22.572], [10.392, 5.602, 23.056], [2.523, 2.776, 15.471], [5.147, 8.189, 24.159], [3.436, 5.31, 20.745], [1.784, 4.716, 18.72], [6.893, 0.352, 23.056], [3.367, 8.166, 20.868], [6.891, 1.791, 24.584], [8.575, 2.424, 18.923], [10.395, 9.485, 24.522], [1.643, 6.715, 22.767], [9.599, 9.557, 16.221], [8.699, 3.975, 20.373], [1.642, 1.466, 22.763], [8.625, 10.307, 18.859], [8.639, 2.938, 24.16], [1.564, 8.954, 20.278], [3.24, 0.176, 20.82], [5.044, 0.012, 19.056], [6.929, 1.269, 19.298], [3.086, 5.544, 16.753], [1.64, 2.938, 24.156], [6.898, 9.485, 24.532], [10.396, 5.167, 20.952], [6.982, 0.856, 17.187], [3.395, 7.046, 24.579], [5.21, 2.42, 18.949], [3.404, 2.776, 20.634], [5.226, 3.965, 20.441], [10.353, 1.146, 19.019], [3.425, 6.2, 18.646], [10.392, 1.791, 24.58], [3.393, 5.602, 23.054], [8.644, 6.716, 22.768], [1.629, 3.959, 16.819], [1.58, 4.065, 20.553], [8.642, 1.469, 22.767], [7.839, 9.522, 16.897], [7.78, 7.775, 17.854], [3.397, 9.488, 24.53], [10.396, 7.043, 24.583], [0.168, 2.69, 20.29], [8.706, 9.158, 20.553], [5.15, 9.436, 22.574], [5.143, 1.465, 22.77], [6.881, 5.349, 20.917], [8.646, 8.189, 24.157], [6.892, 5.601, 23.057], [8.401, 5.187, 18.785], [2.046, 7.589, 18.773], [3.392, 0.352, 23.053], [6.883, 4.234, 24.533], [1.649, 9.437, 22.569], [0.299, 2.283, 17.334], [5.139, 2.94, 24.158], [6.935, 0.073, 20.929], [10.283, 0.074, 20.937], [5.056, 8.98, 20.429], [8.634, 4.188, 22.575], [6.897, 7.042, 24.584], [1.64, 4.187, 22.573], [6.805, 6.518, 19.147], [10.385, 4.234, 24.529], [3.388, 4.237, 24.53], [6.935, 2.836, 20.715], [6.645, 2.374, 13.611], [10.246, 7.99, 20.249], [10.367, 7.038, 17.652], [0.53, 0.852, 15.314], [5.347, 5.086, 18.771], [3.922, 8.275, 13.974], [6.756, 8.974, 15.171], [5.829, 3.043, 14.924], [0.452, 8.564, 12.669], [3.748, 1.365, 19.592], [8.212, 2.347, 14.133], [3.528, 4.124, 13.612], [0.1, 4.868, 16.141], [4.634, 1.335, 16.392], [1.12, 10.147, 18.726], [2.764, 1.561, 18.308], [5.017, 7.59, 18.843], [8.391, 3.583, 16.591], [6.677, 4.084, 12.675]]}, "structure_after_r2SCAN": {"cell_angstrom": [10.5, 10.5, 30.0], "elements": "O Si O O Si O O O Si O O O Si Si O O Si O O Si Si Si O O O O O O O Si Si O O Si O Si Si O Si O O O O O O O Si O O Si O Si O Si O Si O O O Si O O O Si O O Si Si O O O O O O Hf O O Hf O Hf O Hf O O Hf O O O O O O Hf O O Hf Hf O O Hf O Hf O O O O O O Hf Hf Hf O Hf O Hf Hf O Hf O O O O Hf O O O Hf Hf O O Hf O O O Hf O O Hf O O O Hf O O O V O Ba Ba O Ba O O O V O Ba O Ba O O O Ba O", "tags": "1110100111100111100000000110110111001101000010001111101001101001000010112221222212112121221121211111221121111122211211221122122112221211122212211111111111111111111", "positions_angstrom": [[6.347, 0.553, 13.68], [9.79, 9.636, 12.242], [5.97, 6.176, 9.242], [5.727, 4.44, 7.504], [6.125, 8.698, 10.915], [9.86, 3.636, 6.104], [4.069, 10.345, 7.842], [7.466, 7.861, 10.487], [0.742, 1.834, 11.977], [6.639, 3.873, 9.851], [6.021, 8.582, 12.549], [3.89, 1.062, 5.5], [5.192, 7.603, 6.288], [7.145, 1.173, 9.995], [0.823, 4.795, 10.174], [3.178, 5.892, 9.466], [1.547, 6.098, 9.495], [2.062, 2.992, 5.853], [9.553, 6.292, 6.262], [6.739, 4.906, 8.661], [4.602, 10.347, 6.297], [10.162, 10.208, 6.73], [0.714, 2.523, 8.04], [4.682, 3.587, 5.416], [3.867, 2.398, 7.758], [8.442, 9.445, 13.086], [2.283, 1.862, 12.364], [0.279, 1.008, 5.932], [8.64, 1.697, 9.344], [8.54, 8.654, 9.579], [3.622, 2.554, 6.139], [1.242, 7.338, 10.493], [4.777, 2.137, 12.375], [6.907, 9.552, 13.585], [6.201, 0.14, 6.465], [4.479, 6.776, 9.132], [1.072, 7.16, 12.128], [0.648, 1.602, 10.396], [4.22, 1.172, 8.784], [3.561, 0.979, 10.242], [7.399, 4.626, 5.528], [4.439, 8.884, 5.59], [8.222, 4.952, 7.975], [5.248, 6.187, 5.493], [5.86, 1.447, 9.038], [1.017, 6.368, 7.969], [5.783, 4.693, 5.911], [9.318, 7.638, 8.597], [10.436, 5.993, 12.331], [10.323, 4.636, 11.48], [3.611, 10.177, 12.745], [3.678, 1.05, 11.933], [10.417, 0.602, 12.649], [8.778, 4.847, 6.428], [6.602, 10.263, 10.733], [7.301, 9.563, 6.967], [8.658, 9.953, 6.189], [0.244, 3.329, 12.347], [2.423, 6.713, 12.835], [10.303, 7.266, 7.353], [7.354, 2.06, 11.384], [10.142, 0.188, 8.284], [4.367, 7.405, 7.658], [7.376, 3.706, 11.258], [7.586, 9.566, 8.57], [0.325, 8.695, 6.699], [10.347, 1.604, 9.051], [0.586, 2.57, 6.424], [8.809, 4.407, 11.024], [6.732, 8.081, 6.565], [9.477, 9.482, 10.638], [4.778, 8.053, 10.223], [8.412, 9.36, 22.222], [4.912, 6.637, 22.422], [1.413, 8.111, 23.807], [6.711, 7.925, 20.24], [3.154, 1.715, 24.231], [10.159, 0.274, 22.701], [4.906, 4.107, 22.225], [10.159, 5.523, 22.708], [2.488, 2.722, 15.25], [4.914, 8.11, 23.812], [3.197, 5.246, 20.426], [1.526, 4.776, 18.381], [6.66, 0.273, 22.708], [3.132, 8.066, 20.43], [6.658, 1.712, 24.236], [8.388, 2.387, 18.657], [10.162, 9.406, 24.174], [1.41, 6.636, 22.42], [9.471, 9.461, 15.95], [8.451, 3.952, 20.059], [1.409, 1.387, 22.415], [8.415, 10.274, 18.592], [8.406, 2.859, 23.812], [1.341, 8.929, 19.886], [3.052, 0.095, 20.411], [4.896, -0.058, 18.679], [6.717, 1.228, 18.993], [2.961, 5.536, 16.437], [1.407, 2.858, 23.809], [6.666, 9.406, 24.185], [10.149, 5.136, 20.592], [6.898, 0.863, 16.882], [3.162, 6.967, 24.231], [5.003, 2.355, 18.592], [3.12, 2.705, 20.135], [4.961, 3.888, 20.093], [10.095, 1.139, 18.816], [3.203, 6.224, 18.333], [10.159, 1.712, 24.232], [3.16, 5.523, 22.706], [8.411, 6.637, 22.42], [1.496, 3.898, 16.516], [1.356, 4.054, 20.209], [8.409, 1.39, 22.419], [7.751, 9.502, 16.689], [7.645, 7.768, 17.661], [3.164, 9.409, 24.183], [10.164, 6.964, 24.236], [-0.024, 2.644, 20.056], [8.467, 9.041, 20.221], [4.918, 9.357, 22.226], [4.91, 1.386, 22.422], [6.66, 5.273, 20.57], [8.413, 8.11, 23.809], [6.659, 5.522, 22.71], [8.153, 5.127, 18.437], [1.84, 7.664, 18.28], [3.159, 0.273, 22.705], [6.65, 4.155, 24.186], [1.416, 9.358, 22.222], [0.199, 2.241, 17.118], [4.906, 2.861, 23.811], [6.703, -0.015, 20.59], [10.083, -0.019, 20.599], [4.835, 8.928, 20.088], [8.401, 4.109, 22.228], [6.664, 6.963, 24.237], [1.407, 4.108, 22.226], [6.574, 6.454, 18.829], [10.152, 4.155, 24.182], [3.155, 4.158, 24.183], [6.684, 2.774, 20.385], [6.572, 2.383, 13.458], [10.054, 7.94, 19.89], [10.13, 6.843, 17.371], [1.017, 0.347, 15.72], [5.084, 5.054, 18.469], [3.935, 8.137, 14.103], [6.573, 8.923, 15.038], [5.812, 3.05, 14.81], [0.425, 8.557, 12.683], [3.569, 1.265, 19.152], [8.155, 2.407, 13.865], [3.526, 4.148, 13.516], [0.001, 4.777, 15.768], [4.618, 1.145, 15.95], [0.868, 10.161, 18.341], [2.689, 1.331, 17.782], [4.828, 7.583, 18.446], [8.332, 3.435, 16.267], [6.564, 4.136, 12.554]]}, "run_times": ["melt and quench of 2 cells with the learned potential PET-MAD, 64 runs (163 atoms): 2,195 to 5,053 s each on 4 vCPUs (AMD EPYC, Intel Xeon).", "r²SCAN relaxation, 128 runs (163 atoms): 127 to 901 s each on 16 vCPUs (AMD EPYC, Intel Xeon).", "HSE06 single point, 4 runs (163 atoms): 440 to 866 s each on 16 vCPUs (AMD EPYC, Intel Xeon)."]}